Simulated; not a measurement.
{"formula": "Zn3GaB6PO12", "space_group": "R3m", "property": "electronic permittivity and Born charges", "method": {"name": "HSE06 perturbation theory, with the ions held, on the structure from r²SCAN", "program": "dft", "known_error": "In our tests of HSE06 on 19 crystals without moments, the electronic permittivity was typically 2% from the measured one, and at worst 35% too low."}, "notes": ["The indices and the reflectance, at normal incidence, hold well below the gap and above the vibrations, and the polarisability is by Clausius and Mossotti's relation. A single permittivity is a mean over directions, and the single index and the reflectance follow from the mean electronic permittivity. The principal indices are listed lowest first, and the birefringence is their spread.", "Tensors have x along a and y in the plane of a and b, and a Born tensor is that of the atom at its site's listed position, with a row for each direction of the field. An element's sites are numbered in the structure's order.", "The structure's stability wasn't tested in HSE06.", "The remaining notes are on the crystal's structure and ground state.", "The gap in r²SCAN is typically 20 to 30% too narrow, by our tests."], "values": {"electronic_permittivity": 3.38, "refractive_index": 1.84, "principal_refractive_indices": [1.832, 1.832, 1.851], "birefringence": 0.019, "reflectance_below_the_gap": 0.087, "electronic_polarisability_Å3_per_formula_unit": 23.4, "electronic_permittivity_tensor": [[3.36, 0, 0], [0, 3.36, 0], [0, 0, 3.43]], "born_charges_e": [{"site": "Zn", "mean": 1.99, "tensor": [[2.08, -0.11, -0.08], [-0.11, 1.96, 0.05], [-0.15, 0.09, 1.93]]}, {"site": "Ga", "mean": 2.77, "tensor": [[2.6, 0, 0], [0, 2.6, 0], [0, 0, 3.13]]}, {"site": "B", "mean": 2.61, "tensor": [[2.61, 0.19, 0.05], [-0.02, 2.61, 0.06], [-0.02, -0.17, 2.62]]}, {"site": "P", "mean": -1.03, "tensor": [[-0.95, 0, 0], [0, -0.95, 0], [0, 0, -1.19]]}, {"site": "O1", "mean": -1.98, "tensor": [[-2.02, -0.28, -0.34], [-0.28, -2.35, 0.2], [-0.47, 0.27, -1.58]]}, {"site": "O2", "mean": -1.95, "tensor": [[-2.02, -0.31, -0.3], [-0.31, -2.37, 0.17], [-0.19, 0.11, -1.45]]}, {"site": "O3", "mean": -1.93, "tensor": [[-1.22, -0.07, -0.01], [0.01, -2.19, 0.33], [0.04, 0.29, -2.4]]}]}, "structure": {"cell": {"a": 10.799, "c": 6.58}, "sites": [["Zn", "9b", 0.1115, 0.8885, 0], ["Ga", "3a", 0, 0, 0.4594], ["B", "18c", 0.0835, 0.4147, 0.2781], ["P", "3a", 0, 0, 0.1196], ["O", "9b", 0.0917, 0.9083, 0.5885], ["O", "9b", 0.1906, 0.8094, 0.1999], ["O", "18c", 0.0501, 0.3821, 0.494]], "relaxed_in": "r²SCAN", "starting_structure": "a calculated one from the Materials Project"}, "ground_state": {"method": "r²SCAN", "program": "dft", "energy_above_hull_meV_per_atom": 0, "magnetic_order": "none"}, "run_times": {"this_property": ["HSE06 single point (23 atoms, 3×3×3 k-mesh): 18 s on 16 vCPUs (AMD EPYC).", "HSE06 DFPT permittivity and Born charges with their ground state (23 atoms, 3×3×3 k-mesh, further k-points of its own for the field's response): 48 s on 16 vCPUs (AMD EPYC).", "Together these used 18 vCPU-minutes."]}}